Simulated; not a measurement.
{"formula": "C19H13ClN2O2", "space_group": "P-1", "property": "orbital make-up of the electronic states", "method": {"name": "r²SCAN+rVV10, with Löwdin's projections of the states", "program": "our DFT code", "known_error": "In our tests on 61 crystals, our DFT code and VASP agreed within 0.05 eV on a centre and 1 point on a share nine times in ten, but another choice of orbitals often changes a share by 10 to 60% of itself, and typically moves a centre by 0.1 eV, or by 0.3 for an early metal's d and 0.7 for a metal's p."}, "notes": ["Our DFT code projects the states on free atoms' orbitals, made orthogonal by Löwdin's method, and our own script averages over energy, so counts and shares are approximate.", "A shell's centre is the mean energy of the middle 80% of its filled states, over all its element's atoms, and its marks are the means around their 10% and 90% points. Its count includes its share of the bonds, so a formally empty shell has one too.", "Energies are from the valence-band top, and states are counted down to −12 eV. A shell may have gaps between its marks, so its centre is a mean and needn't be a level. Weight in a distant band can pull a mark far out, and the centre too.", "The shares of the highest filled and the lowest empty state are means over any states that are degenerate with them. Those within 0.3 eV can differ, since a flatter band nearby can outweigh that state.", "The rest of the states lies in shells that aren't named, such as most elements' outer s, or in no orbital, as between the atoms."], "caution": "Some of these results are doubtful; see the notes after them.", "structure": {"cell": {"a": 5.757, "b": 9.684, "c": 14.017, "alpha": 94.95, "beta": 97.11, "gamma": 99.18}, "sites": [["C", "2i", 0.0321, 0.1846, 0.4805], ["C", "2i", 0.0377, 0.6694, 0.3661], ["C", "2i", 0.0724, 0.3113, 0.5525], ["C", "2i", 0.0974, 0.319, 0.1258], ["C", "2i", 0.0809, 0.773, 0.0638], ["C", "2i", 0.1166, 0.1787, 0.981], ["C", "2i", 0.1463, 0.378, 0.2281], ["C", "2i", 0.0989, 0.6317, 0.919], ["C", "2i", 0.1926, 0.9089, 0.332], ["C", "2i", 0.2094, 0.2244, 0.0771], ["C", "2i", 0.1796, 0.5349, 0.8473], ["C", "2i", 0.1922, 0.6764, 0.0145], ["C", "2i", 0.2132, 0.766, 0.3277], ["C", "2i", 0.2268, 0.438, 0.5451], ["C", "2i", 0.2126, 0.5332, 0.6211], ["C", "2i", 0.3569, 1.0071, 0.2985], ["C", "2i", 0.4064, 0.724, 0.288], ["C", "2i", 0.43, 0.1792, 0.7476], ["C", "2i", 0.4567, 0.0389, 0.7418], ["H", "2i", 0.0619, 0.2159, 0.4094], ["H", "2i", 0.042, 0.9429, 0.3603], ["H", "2i", 0.1558, 0.1132, 0.4995], ["H", "2i", 0.1487, 0.8115, 0.1385], ["H", "2i", 0.1481, 0.8747, 0.5253], ["H", "2i", 0.1972, 0.1035, 0.9402], ["H", "2i", 0.3618, 0.1869, 0.1128], ["H", "2i", 0.3242, 0.4577, 0.4853], ["H", "2i", 0.3378, 0.1169, 0.3016], ["H", "2i", 0.3004, 0.6399, 0.6433], ["H", "2i", 0.345, 0.6382, 0.0494], ["H", "2i", 0.2835, 0.2139, 0.7787], ["H", "2i", 0.4353, 0.6162, 0.2867], ["O", "2i", 0.2849, 0.3527, 0.2935], ["O", "2i", 0.3471, 0.4741, 0.854], ["N", "2i", 0.015, 0.5279, 0.7622], ["N", "2i", 0.0491, 0.4691, 0.6741], ["Cl", "2i", 0.2548, 0.9172, 0.7885]], "relaxed_in": "r²SCAN+rVV10", "starting_structure": "a measured one from the Crystallography Open Database"}, "values": {"filled_shells": {"C 2p": {"electrons_per_atom": 2.7, "centre_eV": -5.5, "lower_mark_eV": -9.9, "upper_mark_eV": -1.7}, "H 1s": {"electrons_per_atom": 0.7, "centre_eV": -6.27, "lower_mark_eV": -10.2, "upper_mark_eV": -3.9}, "O 2p": {"electrons_per_atom": 4.5, "centre_eV": -4.72, "lower_mark_eV": -7.8, "upper_mark_eV": -2.2}, "N 2p": {"electrons_per_atom": 2.8, "centre_eV": -6.03, "lower_mark_eV": -10.9, "upper_mark_eV": -1.7}, "Cl 3p": {"electrons_per_atom": 5.1, "centre_eV": -4.15, "lower_mark_eV": -7.4, "upper_mark_eV": -2.4}}, "shares_within_0.3_eV_of_the_valence_band_top_percent": {"C 2p": 94, "Cl 3p": 2, "H 1s": 2, "N 2p": 1, "the rest": 1}, "shares_within_0.3_eV_of_the_conduction_band_bottom_percent": {"C 2p": 71, "O 2p": 27, "the rest": 2}, "shares_of_the_highest_filled_state_percent": {"C 2p": 94, "Cl 3p": 2, "H 1s": 2, "N 2p": 1, "the rest": 1}, "shares_of_the_lowest_empty_state_percent": {"C 2p": 70, "O 2p": 27, "the rest": 2}}, "ground_state": {"method": "r²SCAN+rVV10", "program": "our DFT code", "energy_above_hull_meV_per_atom": 276, "magnetic_order": "none"}, "notes_on_the_results": {"notes": ["What a shell has below the lowest energy that is counted, as in the 2s bands of N, O and F, is left out, so its count can be short. That limit may run through a band here, so the marks and centres of H 1s and N 2p may depend on it.", "The remaining notes are on the crystal's structure and ground state.", "Its volume ends 7% smaller than in the measured structure from which it began. The calculation leaves out thermal and zero-point expansion.", "In our tests on crystals of molecules, so narrow a gap in r²SCAN+rVV10 was typically 25 to 40% narrower than HSE06's, which may itself be too narrow."]}, "run_times": {"this_property": ["Our DFT code, r²SCAN+rVV10 single point with density of states (74 atoms, 45 k-points, 240-point k-mesh for the density of states): 6.0 min on 16 vCPUs (Intel Xeon)."]}}